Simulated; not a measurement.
{"formula": "Ba3CaIr2O9", "space_group": "P-3m1", "property": "band gap", "method": {"name": "HSE06, without phonons or spin–orbit coupling", "program": "dft", "known_error": "In our tests HSE06 left no gap in two magnets that are measured to have one of about 1 eV or more."}, "notes": ["The calculation keeps the crystal's symmetry, so it could miss a gap that needs orbitals or charges to order, or atoms to pair.", "Spin–orbit coupling, which is left out, can open a gap in a partly filled 4d or 5d shell.", "An atomic sphere holds only a third to three quarters of a 4d or 5d ion's spin.", "The remaining notes are on the crystal's structure and ground state.", "Without a U, r²SCAN can turn an insulating oxide or halide with moments into a metal.", "The magnetic orders were compared without spin–orbit coupling, which is strong on Ir, and can change which is lowest.", "r²SCAN can give a metal moments that are too large, or that the real one lacks, and can choose the wrong order."], "caution": "The crystal's structure or ground state is in some doubt; see the notes after the results.", "structure": {"cell": {"a": 5.826, "c": 7.165}, "sites": [["Ba", "1a", 0, 0, 0], ["Ba", "2d", "1/3", "2/3", 0.3349], ["Ca", "1b", 0, 0, 0.5], ["Ir", "2d", "1/3", "2/3", 0.8416], ["O", "3e", 0.5, 0, 0], ["O", "6i", 0.1787, 0.8213, 0.6861]], "relaxed_in": "r²SCAN", "starting_structure": "a calculated one from the Materials Project"}, "values": {"band_gap_eV": 0.0, "sizes_of_the_largest_moments_within_atomic_spheres_μB": {"Ir": 0.86, "O": 0.24}}, "ground_state": {"method": "r²SCAN", "program": "dft", "energy_above_hull_meV_per_atom": 2, "band_gap_eV": 0.0, "band_gap_with_spin_orbit_eV": 0.0, "magnetic_order": "antiferromagnetic", "kind_of_order_is_decided_in_this_method": false}, "notes_on_the_results": {"notes": ["The remaining notes are on the crystal's structure and ground state.", "The magnetic order is undecided, since the lowest states are too close to rank with confidence.", "The Ir ions lie on a symmetry axis and, by a rough count from the net moment, may have their d level partly filled, and no run started from a Jahn–Teller distortion that alternates from ion to ion. So r²SCAN could have missed a gap that needs such a distortion, or an order of the orbitals or charges.", "Spin–orbit coupling takes the ground state's density of states at the Fermi level from 0.16 to 0.21 per eV per atom.", "By the formula's charges, its Ir has four 5d electrons, and in an octahedron spin–orbit coupling usually leaves such an ion with no moment (J = 0). So the real crystal may well have no moments on Ir, and no order of them. In our tests K₂OsBr₆ and Ba₂YIrO₆ kept their moments even with the coupling, though both are really non-magnetic (Warzanowski et al., doi:10.1103/PhysRevB.108.125120, 2023; and Hammerath et al., arXiv:1707.06027, 2017)."]}, "run_times": {"this_property": ["HSE06 single point with band energies, 2 runs (30 atoms, 50 k-points, bands at 5 k-points, spin-polarised): 5.5 to 6.0 min each on 32 vCPUs (AMD EPYC).", "PBEsol+U single point, 2 runs (30 atoms, 9 k-points, spin-polarised): 7 to 8 s each on 4 vCPUs (AMD EPYC).", "PBEsol+U search for the lowest filling of the orbitals (30 atoms, 9 k-points, spin-polarised, light settings): 76 s on 4 vCPUs (AMD EPYC).", "PBEsol+U single point, 2 runs (30 atoms, 9 k-points, spin-polarised): 17 s each on 4 vCPUs (AMD EPYC).", "Together these used 6.3 vCPU-hours."]}}